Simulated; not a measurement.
{"what": "the N 1s and Si 2p XPS lines at a defect", "defect": "a dangling bond on N, backed by two Si", "place": "3.7 Å into the amorphous Si₄O₅N₂ from interface 2, Si(001) under Si₄O₅N₂", "stack": "Si₄O₅N₂ on Si(001)", "model": "The clean cell has 236 atoms and is 11.5 × 11.5 Å in the plane. It repeats 18 Å of Si and 11 Å of amorphous Si₄O₅N₂, with no vacuum. In the plane the Si has r²SCAN's lattice constant (a = 5.444 Å). The film is one small, fully bonded network of about 2.4 g/cm³, which stands in for the glass. The channel's atoms with one, two and three bonds to O or N number 4, 4 and 1 at interface 1, and 4, 5 and 3 at interface 2. The cell is one of 48 networks that were annealed by switching bonds under a model of springs, with six H atoms on chosen sorts of site. The learned potential PET-MAD relaxed the lowest, and r²SCAN chose among eight for a low energy, a clean gap, a small field in the channel and a usual density. The cell was aged until 47 anneals and pushes with PET-MAD proposed nothing that r²SCAN put 0.01 eV lower. r²SCAN then relaxed its atoms and its period. A real interface has many local structures, and this is only one.", "method": "XPS binding energies by ΔSCF in VASP 6.6.1, with plane waves to 420 eV and PAW potentials, in the screened hybrid HSE06, the meta-GGA r²SCAN and the GGA PBEsol, each self-consistent. A binding energy is the total energy with one core electron taken from one atom, less the ground state's, with the atoms held. The valence electrons relax about the hole. The hole is spherical and has no spin, and the other core electrons are frozen, so there are no multiplets, spin–orbit splittings, satellites or widths. The structures were relaxed beforehand in our DFT code's HSE06. The runs have the one k-point (¼, ¼, ¼). The electron leaves the cell, and the hole's periodic images are removed by this study's own solution of Komsa and Pasquarello's model, with the layers' calculated optical permittivities. That leaves a lone hole at its nearest interface, with the thick layer on each side going on for ever, and with any layer of under 8.5 Å between them as it is. No layer has free carriers. The defect has the lowest form that a search found near its site, from starts that were built by rule or proposed by learned potentials. It's named as it was built, and its bonds show what it became. Only a few of the added and near atoms have a hole. Most near ones were picked for a bond to an added atom or for the largest change of their potential in our DFT code, so they aren't typical. Each charge has the spin that a search for lower electronic states found in our DFT code, and keeps it with the hole. Of the charges that stayed at the defect, those given are up to three that HSE06 has lowest as the Fermi level crosses the gap of Si, with the one at its top, and the neutral one of a bare O vacancy. None under −4 was tried, and those over +4 only for some impurities and added protons. The defect's own images are removed by that model too, with static permittivities, and its cell is lined up with the clean stack at the far atoms. The PAW files are H, N, O and Si_GW. VASP's warning from BRMIX comes once, as a charged cell's run starts from neutral atoms' densities, and is harmless there. Where mixing didn't settle, a run went on by direct minimisation, and any error from FEXCP is that first try's.", "known_errors": "Against measurements, this study's HSE06 values (r²SCAN's at metals) were off on average by 0.32 eV (28.4%) in 55 shifts of atoms at interfaces or defects (with the right sign in 50 of the 51 of 0.3 eV or more), 0.33 eV (12.1%) in 16 shifts between layers (with the right sign in 16 of the 16 of 0.3 eV or more) and 0.42 eV (42% of a typical shift of 1 eV) in 38 lines counted from another element's or from a metal's Fermi level. Our marks are 25% with nine right signs in ten for each of the first two groups, and 0.5 eV for the third. By those, the first misses. Without GeO₂'s values, whose miss led us to change Ge's PAW file, the first group was 0.29 eV (26.6%) off, and the first misses. 49 more measured values have no calculated one. A measured peak's assignment to a bonding is itself often inferred, and some were measured on another shell, as Ga's and Ge's 3d. Of the shifts in the first two groups, Si's 36 were 0.20 eV (10.8%) off. As a test of the frozen core, HSE06's shifts between gas molecules were set against all-electron ΔSCF in PySCF: N 1s was, on average over 5 shifts, 0.07 eV (2%) off; Si 2p was, on average over 5 shifts, 0.26 eV (12%) too large. In r²SCAN, a cell of twice the area moved six shifts in three clean stacks by up to 0.04 eV (4% of a shift of 1 eV), and a 4 × 4 mesh of k-points by up to 0.01. A shift between two layers includes this model's interface dipole. Its error can only be judged from the band offsets, which have the functional's own error too. Over this study's defects the size checks average 0.02, 0.03 and 0.07 eV at charges 0, ±1 and ±2 (about 9, 3 and 6% of the initial-state changes), though far-reaching forms have none. At ±3 and ±4, where few have one, the correction for the defect's images averages 0.4 eV (25%). No higher charge has one, so those are the least sure. ", "conventions": "A shift is positive where the binding energy is higher, and counts from a layer's mean line in the clean stack: N 1s from that of the amorphous Si₄O₅N₂ and Si 2p from that of the Si. A mean line is that of the layer's regular inner atoms, with their mean initial state and the mean screening of up to three of them. A shift's initial-state part is that of the core's Kohn–Sham level in the ground state, and its final-state part is the rest, which comes from how the hole is screened. Each binding energy is calculated as a difference from the same line in a gas, and put on an absolute scale by the measured N 1s at 405.56 eV in NH₃ (as given in Huang, J. Chem. Theory Comput., 20, 7990, 2024) and Si 2p at 107.3 eV in SiH₄ (as given in Ozaki, arXiv:1607.05544, 2016). A shift uses no measured value. The valence edge of Si is its bulk's, at the layer's middle in the clean stack, in each functional's own bands, and a crystal's includes spin–orbit coupling. Its distance from this cell's last filled level is our DFT code's, with r²SCAN's for PBEsol. A measurement from the Fermi level is higher by that level's height over the edge. An IAO charge is an atom's charge in our DFT code's intrinsic atomic orbitals, in HSE06, without the hole. Atoms keep their numbers in the clean stack. A depth counts from the plane that divides two layers, which an interface's own atoms can lie on either side of. Both interfaces are Si(001) under Si₄O₅N₂. Added atoms follow the last. A change is an atom's binding energy with the defect, less its own in the clean stack. Places in Å count from the defect's centre, with z across the layers. A size check is what a cell of twice the area, relaxed again, would add to a line's initial-state part, going by the potential at that atom in our DFT code's HSE06. The values don't include it.", "mean_lines_of_the_clean_stack": [{"line": "Si 2p", "layer": "Si", "inner_atoms": 81, "of_which_a_hole_counts_in_the_mean": 1, "shift_eV": "the zero", "Si 2p binding energy from the valence edge of Si, eV": {"HSE06": 99.16, "r²SCAN": 99.3, "PBEsol": 99.62}, "standard_deviation_of_their_initial_state_shifts_in_PBEsol_eV": 0.12, "slope_of_the_layer's_initial_state_shifts_along_z_in_PBEsol_eV_per_nm": 0.03, "part of the line that is screening by the other layers, in the continuum model, eV": 0.02}, {"line": "Si 2p", "layer": "amorphous Si₄O₅N₂", "inner_atoms": 14, "of_which_a_hole_counts_in_the_mean": 3, "shift_eV": {"HSE06": 3.64, "r²SCAN": 3.76, "PBEsol": 3.39}, "Si 2p binding energy from the valence edge of Si, eV": {"HSE06": 102.8, "r²SCAN": 103.06, "PBEsol": 103.01}, "standard_deviation_of_their_initial_state_shifts_in_PBEsol_eV": 0.24, "slope_of_the_layer's_initial_state_shifts_along_z_in_PBEsol_eV_per_nm": -0.26, "part of the line that is screening by the other layers, in the continuum model, eV": -0.2}, {"line": "N 1s", "layer": "amorphous Si₄O₅N₂", "inner_atoms": 5, "of_which_a_hole_counts_in_the_mean": 3, "shift_eV": "the zero", "N 1s binding energy from the valence edge of Si, eV": {"HSE06": 397.67, "r²SCAN": 397.91, "PBEsol": 398.19}, "standard_deviation_of_their_initial_state_shifts_in_PBEsol_eV": 0.24, "slope_of_the_layer's_initial_state_shifts_along_z_in_PBEsol_eV_per_nm": -0.26, "part of the line that is screening by the other layers, in the continuum model, eV": -0.27}], "the_same_atoms_in_the_clean_stack": [{"atom": "N145", "place": "3.7 Å into the amorphous Si₄O₅N₂ from interface 2", "bonds_angstrom": {"H146": 1.009, "Si153": 1.708, "Si151": 1.711}, "bond_angles_degrees": [118, 118, 121], "iao_charge": -1.07, "N 1s shift, eV": {"HSE06": 0.04, "r²SCAN": 0.09, "PBEsol": 0.01}, "parts_of_PBEsol's_shift_eV": {"initial_state": -0.23, "final_state": 0.24}}, {"atom": "Si153", "place": "2.7 Å into the amorphous Si₄O₅N₂ from interface 2", "bonds_angstrom": {"O221": 1.632, "O217": 1.638, "N145": 1.708, "N130": 1.72}, "iao_charge": 1.67, "Si 2p shift, eV": {"HSE06": 2.98, "r²SCAN": 3.1, "PBEsol": 2.75}, "parts_of_PBEsol's_shift_eV": {"initial_state": 1.02, "final_state": 1.73}}], "with_the_defect": [{"charge": "−1", "net_spin_moment_mu_B": 0, "Fermi levels at which our DFT code's HSE06 has it lowest of the charges that stayed at the defect, in eV over the valence edge of Si where that layer comes nearest, in a gap of 1.13 eV": [0.0, 1.13], "place": "3.8 Å into the amorphous Si₄O₅N₂ from interface 2", "atoms_with_a_hole": [{"atom": "N145", "which": "0.0 Å from the defect's centre", "place": "3.8 Å into the amorphous Si₄O₅N₂ from interface 2", "bonds_angstrom": {"Si151": 1.63, "Si153": 1.634}, "bond_angles_degrees": [116], "iao_charge": -1.2, "N 1s shift, eV": {"HSE06": -3.45, "r²SCAN": -3.38, "PBEsol": -3.25}, "parts_of_PBEsol's_shift_eV": {"initial_state": -2.9, "final_state": -0.35}, "change_eV": {"HSE06": -3.49, "r²SCAN": -3.47, "PBEsol": -3.26}, "parts_of_PBEsol's_change_eV": {"initial_state": -2.67, "final_state": -0.59}, "size_check_eV": 0.0}, {"atom": "Si153", "which": "1.6 Å from the defect's centre", "place": "2.8 Å into the amorphous Si₄O₅N₂ from interface 2", "bonds_angstrom": {"N145": 1.634, "O217": 1.665, "O221": 1.682, "N130": 1.762}, "iao_charge": 1.59, "Si 2p shift, eV": {"HSE06": 1.32, "r²SCAN": 1.46, "PBEsol": 1.21}, "parts_of_PBEsol's_shift_eV": {"initial_state": -0.44, "final_state": 1.65}, "change_eV": {"HSE06": -1.67, "r²SCAN": -1.64, "PBEsol": -1.54}, "parts_of_PBEsol's_change_eV": {"initial_state": -1.46, "final_state": -0.08}, "size_check_eV": 0.01}], "near_atoms_angstrom": {"N145": [0.0, 0.0, 0.0], "Si151": [1.23, 1.05, 0.19], "Si153": [-1.27, 0.2, 1.01], "O235": [2.57, 0.62, -0.65], "O217": [-2.49, 1.1, 0.32], "O221": [-0.82, 1.06, 2.39], "N123": [1.78, 1.19, 1.82], "N130": [-1.97, -1.26, 1.7], "N124": [0.77, 2.81, -0.18], "O196": [1.03, 1.79, -2.59], "O190": [-1.44, 2.5, -1.73], "Si161": [0.15, 2.86, -1.76], "Si162": [0.53, 1.82, 2.81], "O227": [1.59, -0.79, -2.92], "Si170": [-2.36, 2.55, -0.39], "Si156": [-1.0, -2.18, 2.8], "O193": [0.34, -1.53, 3.42]}, "PBEsol's initial-state changes of the near atoms' lines, with no hole, eV": {"N145 1s": -2.67, "Si151 2p": -1.45, "Si153 2p": -1.46, "O235 1s": -0.84, "O217 1s": -0.95, "O221 1s": -1.0, "N123 1s": -0.75, "N130 1s": -0.77, "N124 1s": -0.86, "O196 1s": -0.66, "O190 1s": -0.68, "Si161 2p": -0.69, "Si162 2p": -0.74, "O227 1s": -0.65, "Si170 2p": -0.68, "Si156 2p": -0.48, "O193 1s": -0.43}}], "agreement_of_the_functionals_on_the_changes": {"margin": 0.1, "all methods": {"on_each_atom's_sign": {"agree": 2, "disagree": 0}, "on_each_pair's_order": {"agree": 1, "disagree": 0}}, "r²SCAN against HSE06": {"on_each_atom's_sign": {"agree": 2, "disagree": 0}, "on_each_pair's_order": {"agree": 1, "disagree": 0}, "mean_difference": 0.025, "mean_absolute_difference_as_percent_of_the_mean_size": 1.0, "mean_absolute_difference_in_changes_between_atoms_as_percent_of_their_mean_size": 0.5}, "PBEsol against HSE06": {"on_each_atom's_sign": {"agree": 2, "disagree": 0}, "on_each_pair's_order": {"agree": 1, "disagree": 0}, "mean_difference": 0.18, "mean_absolute_difference_as_percent_of_the_mean_size": 7.0, "mean_absolute_difference_in_changes_between_atoms_as_percent_of_their_mean_size": 5.5}}, "median minutes for one hole on 32 CPUs, with each functional starting from the last one's orbitals": {"PBEsol": 3.7, "r²SCAN": 4.5, "HSE06": 16.1}, "run_times": ["single points of the ground state in VASP, in PBEsol, then r²SCAN, then HSE06, 2 runs (235 to 236 atoms): 1,710 to 1,782 s each on 32 vCPUs (AMD EPYC).", "single points with a core hole in VASP, in PBEsol, then r²SCAN, then HSE06, 11 runs (235 to 236 atoms): 1,089 to 2,300 s each on 32 vCPUs (AMD EPYC, Intel Xeon)."]}